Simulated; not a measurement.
{"formula": "LaMnNi3Al", "space_group": "P-6m2", "property": "magnetocrystalline anisotropy and orbital moments", "method": {"name": "r²SCAN with spin–orbit coupling, in the projected form, by second variation, summed by tetrahedra", "program": "dft", "known_error": "On 20 ferromagnetic metals in our tests, given their measured structures and orders, it had the measured easy direction for 16 and the anisotropy constant within a factor of two for 10, but another order can reverse its sign. r²SCAN has no unique form for spins that can tilt. On 60 random magnets with small cells, in the DFT code but with smearing, older PAW data and coarser k-meshes, the spin–orbit part in its multicollinear form, which we trust less, differed from the projected form's by a median of 21%, and had the other sign for 6. In the projected form, second variation came within 10% of self-consistent runs for 56 of the 58 of those that had both."}, "notes": ["The anisotropy is for 0 K, and includes the dipolar energy. We haven't tested the orbital moments against measurements.", "The remaining notes are on the crystal's structure and ground state.", "r²SCAN can give a metal moments that are too large, or that the real one lacks, and can choose the wrong order."], "values": {"anisotropy_constant_MJ_per_m3": -0.78, "anisotropy_energy_meV_per_magnetic_atom": -0.45, "easy_plane_at_right_angles_to": "c", "direction_is_clear_of_the_k_point_error": true, "field_that_turns_it_out_of_the_plane_T": 3.8, "spin_magnetisation_T": 0.51, "orbital_moments_μB": {"spins along c": {"La": -0.015, "Mn": 0.0, "Ni": 0.022, "Al": -0.004}, "spins along a": {"La": -0.007, "Mn": 0.011, "Ni": 0.018, "Al": 0.002}}}, "structure": {"cell": {"a": 5.295, "c": 3.86}, "sites": [["La", "1a", 0, 0, 0], ["Mn", "1c", "1/3", "2/3", 0], ["Ni", "3k", 0.5009, 0.4991, 0.5], ["Al", "1e", "2/3", "1/3", 0]], "relaxed_in": "r²SCAN", "starting_structure": "a calculated one from the Materials Project"}, "ground_state": {"method": "r²SCAN", "program": "dft", "energy_above_hull_meV_per_atom": 58, "magnetic_order": "ferromagnetic"}, "notes_on_the_results": {"notes": ["Spin–orbit coupling is added to the collinear state by second variation. In r²SCAN the spin moments within atomic spheres are La −0.10, Mn 3.55, Ni 0.32, Al −0.04 μB. The magnetic atoms are taken to be those of Mn.", "The spins lie in the plane at right angles to c. Along c they cost 0.45 meV per magnetic atom more, so K = −0.78 MJ/m³, to within about 0.07 from the k-points and how they are summed.", "In meV per magnetic atom, the energy along a less that along c is made of −0.50 from spin–orbit coupling in second variation with smearing, +0.00 from removing the smearing and +0.05 from the dipolar fields between the atoms (without a sample's shape). Half the change in each element's spin–orbit energy is La −0.02, Mn −0.26, Ni −0.22, Al +0.00. That splits what two elements cause together equally between them, and would add up to the first part if second order were exact.", "Orbital moments are means over a site's atoms, projected on orthogonalised (Löwdin) atomic orbitals, in second variation, and positive where parallel to the atom's spin.", "As a magnet it has no easy axis, and so no magnetic hardness.", "The dipolar part is summed over the spin density of the run without spin–orbit coupling. It leaves out each atom's field on itself, taking an atom to be all the points that lie nearest to it. With touching spheres as the atoms, it would be +0.04 meV per magnetic atom, in place of +0.05.", "In its projected form, r²SCAN sees the spin density only along the direction that is being tested, so a tilt of the spins away from that direction has no exchange field.", "The finest k-mesh has 3,920 points. The directions' energies are summed on it by tetrahedra, which have no smearing but converge more slowly with the k-mesh. The density, the spin and orbital moments and the elements' shares have a Gaussian smearing of 0.1 eV. The PAW data and the cutoff, of 528 eV, are the defaults of the DFT code."]}, "run_times": {"this_property": ["r²SCAN single point (6 atoms, 490 k-points, spin-polarised): 36 s on 4 vCPUs (Intel Xeon).", "NumPy and SciPy, dipolar sum over the spin density: 4 s on 4 vCPUs (Intel Xeon).", "r²SCAN single point with force-theorem magnetic anisotropy, continued from the converged state (6 atoms, 490 k-points, 3,920-point k-mesh for the non-self-consistent bands, spin-polarised): 4.5 min on 4 vCPUs (Intel Xeon).", "Together these used 20 vCPU-minutes."]}}